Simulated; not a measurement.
{"formula": "ScMg2Au", "space_group": "Cmcm", "property": "relaxed structure and formation energy", "method": {"name": "r²SCAN", "program": "our DFT code", "known_error": "On alloys and other crystals with few anions or none in our tests, it missed measured formation enthalpies by 0.05 eV per atom and volumes by 1.5% on average. Its competing phases and elements may have used any of our builds. Put on one zero, their energies agreed within 0.13 meV per atom in nine of ten, but about one magnetic run in fifty ended in another state."}, "notes": ["A learned potential took the relaxation's first steps, and DFT finished it. No distortion of lower symmetry was looked for, except any that an order of spins or orbitals brings, so the crystal may be unstable against one.", "The values with spin–orbit coupling rest on a further run, with no atom moved. All the others leave it out. In our tests on six compounds, our DFT code and VASP differed by 0.01 eV per atom on average in the coupling's effect on the formation energy.", "The hull is built from a list of measured and predicted phases of these elements, in the same method. Most of those were relaxed by a learned potential and then loosely by DFT, which in a few left the potential's cell as it was.", "In our tests the cohesive energies of 22 transition metals missed by 0.4 eV per atom on average, and a compound carries its elements' errors in proportion.", "The states at the Fermi level are averaged over about 0.1 eV.", "The formation energy is relative to hcp Sc (ferromagnetic in r²SCAN, unlike the real metal; the moments lower that metal by about 40 meV per Sc atom), hcp Mg and fcc Au.", "Our list of phases has no other structure of this formula, so none was compared."], "values": {"formation_energy_eV_per_atom": -0.462, "energy_above_hull_meV_per_atom": 40, "cohesive_energy_eV_per_atom": 3.18, "band_gap_eV": 0.0, "states_at_fermi_level_per_eV_per_atom": 0.63, "unenhanced_sommerfeld_coefficient_mJ_per_K2_per_mol_of_atoms": 1.48, "density_g_per_cm3": 5.77, "volume_Å3_per_atom": 20.91, "magnetic_order": "none", "formation_energy_with_spin_orbit_eV_per_atom": -0.484, "band_gap_with_spin_orbit_eV": 0.0, "states_at_fermi_level_with_spin_orbit_per_eV_per_atom": 0.62, "dimensions_of_bonding": 3, "is_polar": false, "nearest_neighbours_Å": {"Mg–Au": 2.76, "Sc–Au": 2.85}, "neighbours": {"Sc": "3 Au (2 at 2.85 and 1 at 3.04 Å) and 8 Mg (4 at 3.26 and 4 at 3.31 Å)", "Mg": "3 Au (2 at 2.76 and 1 at 2.79 Å), 4 Mg (1 at 3.02, 2 at 3.08 and 1 at 3.32 Å) and 4 Sc (2 at 3.26 and 2 at 3.31 Å)", "Au": "6 Mg (4 at 2.76 and 2 at 2.79 Å) and 3 Sc (2 at 2.85 and 1 at 3.04 Å)"}, "shortest_distances_of_other_pairs_Å": {"Sc–Sc": 3.91, "Au–Au": 3.91}, "lowest_mixture_of_other_formulas": [{"formula": "ScMg4Au", "space_group": "Cmmm", "share_of_atoms": 0.5, "formation_energy_eV_per_atom": -0.337, "structure_is_by_analogy": true}, {"formula": "ScMgAu", "space_group": "Pnma", "share_of_atoms": 0.5, "formation_energy_eV_per_atom": -0.667, "structure_is_from": "OQMD"}], "energy_above_that_mixture_meV_per_atom": 40}, "structure": {"cell": {"a": 3.915, "b": 10.204, "c": 8.375}, "sites": [["Sc", "4c", 0, 0.0558, 0.25], ["Mg", "8f", 0, 0.3585, 0.0518], ["Au", "4c", 0, 0.7582, 0.25]], "relaxed_in": "r²SCAN", "before_relaxation": {"source": "a calculated one from the Alexandria database", "space_group": "Cmcm", "cell": {"a": 4.269, "b": 9.704, "c": 8.211}, "sites": [["Sc", "4c", 0, 0.0537, 0.25], ["Mg", "8f", 0, 0.3553, 0.0586], ["Au", "4c", 0, 0.7554, 0.25]]}}, "notes_on_the_results": {"notes": ["No lower state came from starting with parallel or opposed spins."]}, "run_times": {"relaxation_and_ground_state": ["The learned potential PET-MAD, first guess at the structure, which DFT may not use (8 atoms): 11 s on 4 vCPUs (AMD EPYC).", "Our DFT code, r²SCAN single point, 7 runs (8 atoms): from 10 s (192 k-points, light settings) to 40 s (600 k-points) on 4 vCPUs (Intel Xeon), summing to 3.2 min.", "Our DFT code, r²SCAN single point, 4 runs (16 atoms, 96 k-points, spin-polarised, light settings): 10 to 31 s each on 16 vCPUs, summing to 77 s.", "Our DFT code, r²SCAN relaxation, 4 runs (8 atoms): from 6 s (240 k-points, 2 steps) to 22 s (240 k-points, 13 steps) on 16 vCPUs, summing to 58 s.", "Our DFT code, r²SCAN single point with band energies (8 atoms, 320 k-points, bands at 238 k-points): 5 s on 16 vCPUs (AMD EPYC).", "Our DFT code, r²SCAN single point with density of states (8 atoms, 108 k-points, 864-point k-mesh for the density of states): 29 s on 4 vCPUs (Intel Xeon).", "Our DFT code, r²SCAN+SOC single point with density of states (8 atoms, 108 k-points, 864-point k-mesh for the density of states): 13 s on 16 vCPUs (AMD EPYC).", "Together these used 56 vCPU-minutes."]}}